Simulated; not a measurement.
{"formula": "SrCoPaO5", "space_group": "C2/c", "property": "band gap", "method": {"name": "HSE06, without phonons or spin–orbit coupling, but for the values that name the coupling", "program": "dft", "known_error": "In our tests on 44 magnetic insulators of 3d metals, HSE06 missed the measured gap, mostly an edge of absorption, by 0.7 eV on average, and was usually too wide."}, "notes": ["Whether the gap is direct is judged in the zone of the magnetic cell, which is twice as large as the crystal's primitive cell and folds its bands.", "Excitations within a partly filled d shell can absorb light far below this gap.", "That is with the moments along c, and is only an estimate, since a magnet's band edges may be other states in the two methods.", "The remaining notes are on the crystal's structure and ground state.", "Few compounds of Pa have been made, so a missing competing phase is likelier than usual.", "r²SCAN+U can choose the wrong magnetic order, or give one to a crystal that really has none."], "values": {"band_gap_eV": 3.08, "gap_type": "direct", "least_direct_gap_eV": 3.08, "band_gap_with_spin_orbit_eV": 3.01, "sizes_of_the_largest_moments_within_atomic_spheres_μB": {"Co": 2.93, "O": 0.17}}, "structure": {"cell": {"a": 7.016, "b": 9.771, "c": 7.875, "beta": 112.04}, "sites": [["Sr", "4e", 0, 0.3375, 0.25], ["Co", "4e", 0, 0.6802, 0.25], ["Pa", "4a", 0, 0, 0], ["O", "4e", 0, 0.0867, 0.25], ["O", "8f", 0.1045, 0.2025, 0.6181], ["O", "8f", 0.1766, 0.4449, 0.9125]], "relaxed_in": "r²SCAN+U (U = 2.3 eV on Co)", "starting_structure": "a calculated one from the Alexandria database"}, "ground_state": {"method": "r²SCAN+U", "program": "dft", "energy_above_hull_meV_per_atom": 124, "band_gap_eV": 1.76, "band_gap_with_spin_orbit_eV": 1.69, "magnetic_order": "antiferromagnetic"}, "notes_on_the_results": {"notes": ["The gap with spin–orbit coupling is HSE06's, less the 0.07 eV that the coupling takes from the gap in r²SCAN+U on this structure."]}, "run_times": {"this_property": ["HSE06 single point with band energies (32 atoms, 20 k-points, bands at 8 k-points, spin-polarised): 16 min on 16 vCPUs (AMD EPYC)."]}}